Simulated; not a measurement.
{"formula": "Eu5In2Sb6", "space_group": "Pbam", "property": "electric field gradients and quadrupole couplings", "method": {"name": "r²SCAN+rVV10", "program": "dft", "known_error": "In our tests on 74 crystals, none a known magnet or with a U, 83 quadrupole couplings lay typically 10% from the measured ones, but small ones can be far off, and in four salts with nearly degenerate d orbitals Fe's Mössbauer splittings were mostly 1.6 to 3 times too large."}, "notes": ["The gradients are for atoms at rest. Vzz is the tensor's principal value of largest size. A coupling is the size of eQVzz/h, for the isotope's tabulated quadrupole moment Q (Stone, IAEA, INDC(NDS)-0833, 2021). A site's number counts its element's sites in the structure's order.", "Spin–orbit coupling is left out, which can move the gradients at and beside Eu, In and Sb. In our tests it moved some heavy elements' by next to nothing, and Bi's in Bi₂Se₃ by over half.", "We haven't compared a gradient at Eu with measurement, so the known error doesn't cover it.", "The gradients are those of the magnetic state, whose order, uneven filling of the orbitals or slight distortion can give a site a gradient or an asymmetry that the structure's symmetry forbids. Where it makes a site's atoms differ, the largest is given. An NQR line leaves out the hyperfine field of that order, which would split it.", "The remaining notes are on the crystal's structure and ground state.", "r²SCAN can make the volume of a compound of divalent Eu 5% too small."], "caution": "Some of these results are doubtful; see the notes after them.", "structure": {"cell": {"a": 12.256, "b": 14.623, "c": 4.574}, "sites": [["Eu", "2a", 0, 0, 0], ["Eu", "4g", 0.0846, 0.2484, 0], ["Eu", "4g", 0.1683, 0.5196, 0], ["In", "4h", 0.1679, 0.7168, 0.5], ["Sb", "4g", 0.1685, 0.8314, 0], ["Sb", "4h", 0.0287, 0.4006, 0.5], ["Sb", "4h", 0.1525, 0.0923, 0.5]], "relaxed_in": "r²SCAN+rVV10", "starting_structure": "a measured one from the Crystallography Open Database"}, "values": {"sites": {"Eu1": {"Vzz_1e21_V_per_m2": 5.1, "asymmetry": 0.23, "isotope": "151Eu", "quadrupole_coupling_size_MHz": 111, "highest_NQR_line_MHz": 33.1}, "Eu2": {"Vzz_1e21_V_per_m2": -5.65, "asymmetry": 0.34, "isotope": "151Eu", "quadrupole_coupling_size_MHz": 123, "highest_NQR_line_MHz": 36.2}, "Eu3": {"Vzz_1e21_V_per_m2": 6.48, "asymmetry": 0.56, "isotope": "151Eu", "quadrupole_coupling_size_MHz": 141, "highest_NQR_line_MHz": 40.3}, "In": {"Vzz_1e21_V_per_m2": 6.44, "asymmetry": 0.47, "isotope": "115In", "quadrupole_coupling_size_MHz": 120, "highest_NQR_line_MHz": 19.7}, "Sb1": {"Vzz_1e21_V_per_m2": -31.0, "asymmetry": 0.49, "Vzz_axis": "at 87° to its shortest bond (to In)", "isotope": "121Sb", "quadrupole_coupling_size_MHz": 407, "highest_NQR_line_MHz": 117}, "Sb2": {"Vzz_1e21_V_per_m2": 29.9, "asymmetry": 0.96, "Vzz_axis": "towards a neighbouring Sb", "isotope": "121Sb", "quadrupole_coupling_size_MHz": 392, "highest_NQR_line_MHz": 104}, "Sb3": {"Vzz_1e21_V_per_m2": 21.5, "asymmetry": 0.28, "Vzz_axis": "towards a neighbouring In", "isotope": "121Sb", "quadrupole_coupling_size_MHz": 282, "highest_NQR_line_MHz": 83.3}}}, "ground_state": {"method": "r²SCAN+rVV10", "program": "dft", "energy_above_hull_meV_per_atom": 0, "magnetic_order": "ferromagnetic", "kind_of_order_is_decided_in_this_method": false}, "notes_on_the_results": {"notes": ["By Löwdin's projections, Sb1's p orbital along the axis of Vzz holds 1.41 electrons, and the two across it 1.11 each on average; Sb2's p orbital along the axis of Vzz holds 0.99 electrons, and the two across it 1.29 each on average; Sb3's p orbital along the axis of Vzz holds 1.11 electrons, and the two across it 1.33 each on average. These counts move charge from anions to cations, so they compare only between sites with like neighbours, and to about 0.03 electron. In our tests such counts followed large changes of a gradient, but not always those of about 10%.", "At Eu1, Eu2, Eu3 and In, a coarser mesh of k-points may change the gradient by up to a quarter, or by 0.04 × 10²¹ V/m² where it is small.", "Where the asymmetry is near 1, Vzz's sign and axis say little.", "The remaining notes are on the crystal's structure and ground state.", "The magnetic order is undecided, since the lowest states are too close to rank with confidence.", "r²SCAN puts europium's filled 4f states too high, which often closes a gap, and then makes its magnetic order unreliable. In that functional the crystal's electrons nearly fill whole bands, so the real one may well be a semiconductor.", "Spin–orbit coupling takes the ground state's density of states at the Fermi level from 0.24 to 0.62 per eV per atom. So large a change may come from a sharp peak, and is then unreliable.", "r²SCAN+rVV10 can choose the wrong magnetic order in a metal."]}, "run_times": {"this_property": ["r²SCAN+rVV10 single point with electric field gradients, 2 runs (26 atoms, spin-polarised): 2.6 min (72 k-points) and 6.0 min (144 k-points) on 16 vCPUs (AMD EPYC).", "r²SCAN+rVV10 single point (26 atoms, 126 k-points, spin-polarised): 7.9 min on 16 vCPUs (Intel Xeon).", "Together these used 4.4 vCPU-hours."]}}